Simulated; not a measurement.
{"formula": "Ni3Rh3Ir2", "space_group": "C2/m", "property": "plasma frequency and Fermi velocity", "method": {"name": "r²SCAN", "program": "The DFT code and BoltzTraP2 26.3.1", "known_error": "In our tests on 28 metals, its plasma frequencies missed the measured ones by 13% in the median and were mostly too high, most of all in the magnets Fe and FeSn, at 1.7 and 2.6 times the measured."}, "notes": ["BoltzTraP2 interpolated the bands from 12195 irreducible k-points. The sums over the Fermi surface are at 300 K, without spin–orbit coupling. The plasma frequency is Drude's, unscreened. All electrons are taken to have one mean free path λ, which isn't calculated. Correlations that make electrons heavier are left out.", "These are the figures of the magnetic order that is given, and can change much with that order.", "The remaining notes are on the crystal's structure and ground state.", "r²SCAN can give a metal moments that are too large, or that the real one lacks, and can choose the wrong order."], "structure": {"cell": {"a": 5.245, "b": 10.442, "c": 4.558, "beta": 124.64}, "sites": [["Ni", "2a", 0, 0, 0], ["Ni", "4h", 0, 0.3787, 0.5], ["Rh", "2b", 0, 0.5, 0], ["Rh", "4h", 0, 0.1268, 0.5], ["Ir", "4g", 0, 0.2462, 0]], "relaxed_in": "r²SCAN", "starting_structure": "a calculated one from the Alexandria database"}, "values": {"plasma_frequency_eV": 4.77, "rms_fermi_velocity_1e5_m_per_s": 3.04, "resistivity_times_mean_free_path_1e-16_ohm_m2": 7.38, "lowest_plasma_frequency_eV": 4.36, "highest_plasma_frequency_eV": 5.39, "resistivity_times_mean_free_path_along_best_axis_1e-16_ohm_m2": 6.15, "resistivity_times_mean_free_path_along_worst_axis_1e-16_ohm_m2": 8.27, "spin_polarisation_of_current_percent": -28}, "ground_state": {"method": "r²SCAN", "program": "dft", "energy_above_hull_meV_per_atom": 51, "magnetic_order": "ferromagnetic"}, "notes_on_the_results": {"notes": ["The plasma frequency is 5.39 eV at 7° from a, 4.51 along b and 4.36 at 7° from the normal to the ab plane, with a root mean square of 4.77.", "The resistivity times λ is 6.15 × 10⁻¹⁶ Ω m² at 12° from a, 8.14 at 12° from the normal to the ab plane and 8.27 along b, with a harmonic mean of 7.38.", "The mean plasma frequency is 2.86 eV for the majority spin and 3.82 eV for the minority spin, which add in squares. In these sums the two spins have 0.59 and 0.62 states per eV and atom, with root-mean-square velocities of 2.60 and 3.40 × 10⁵ m/s. With one relaxation time, the current's spin polarisation is 28%, in favour of the minority spin."]}, "run_times": {"this_property": ["r²SCAN single point with band energies, 43 runs (8 atoms, 960 k-points, spin-polarised): from 18 s (bands at 214 k-points) to 47 s (bands at 508 k-points) on 16 vCPUs, summing to 25 min.", "BoltzTraP2, band interpolation and Boltzmann transport, 3 runs (8 atoms): from 11 s (20 bands, 214 irreducible k-points) to 22 s (21 bands, 1,411 irreducible k-points) on 4 vCPUs (AMD EPYC), summing to 46 s.", "BoltzTraP2, band interpolation and Boltzmann transport, 2 runs (8 atoms, 21 bands): 62 s (4,212 irreducible k-points) and 8.2 min (12,195 irreducible k-points) on 32 vCPUs.", "Together these used 12 vCPU-hours."]}}